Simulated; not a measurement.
{"formula": "Y3Pd12Sb", "space_group": "P4/mmm", "property": "electric field gradients and quadrupole couplings", "method": {"name": "r²SCAN", "program": "dft", "known_error": "In our tests on 74 crystals, 83 quadrupole couplings of various elements lay typically 10% from the measured ones, and within 25% four times in five, though small ones can be far off."}, "notes": ["Spin–orbit coupling is left out, which can move the gradients at and beside Sb. In our tests it moved some heavy elements' by next to nothing, and Bi's in Bi₂Se₃ by over half."], "caution": "Some of these results are doubtful; see the notes after them.", "values": {"sites": null}, "structure": {"cell": {"a": 4.087, "c": 16.209}, "sites": [["Y", "1a", 0, 0, 0], ["Y", "2g", 0, 0, 0.2505], ["Pd", "1c", 0.5, 0.5, 0], ["Pd", "1d", 0.5, 0.5, 0.5], ["Pd", "2h", 0.5, 0.5, 0.256], ["Pd", "4i", 0, 0.5, 0.1267], ["Pd", "4i", 0, 0.5, 0.3816], ["Sb", "1b", 0, 0, 0.5]], "relaxed_in": "r²SCAN", "starting_structure": "a calculated one from the Alexandria database"}, "ground_state": {"method": "r²SCAN", "program": "dft", "energy_above_hull_meV_per_atom": 10, "magnetic_order": "none"}, "notes_on_the_results": {"notes": ["The gradients are for atoms at rest. Vzz is the tensor's principal value of largest size, in 10²¹ V/m², and η its asymmetry. C_Q is the size of eQVzz/h, for ¹²¹Sb, which has spin 5/2 and Q = −543 mb (Stone, IAEA, INDC(NDS)-0833, 2021). A site's number counts its element's sites in the structure's order. None is given as a value, since a gradient at Sb didn't settle.", "The gradient at Sb didn't settle, since its Vzz of about +0.18 changes by 0.10 on a coarser mesh of k-points.", "Vzz at other sites: Y1 +0.46, Y2 +0.56, Pd1 −9.85, Pd2 −8.86, Pd3 −10.0, Pd4 −10.2, Pd5 −8.96.", "At another element's site that isn't called unsure, a coarser mesh of k-points may change the gradient by up to a quarter, or by 0.04 × 10²¹ V/m² where it is small."]}, "run_times": {"this_property": ["r²SCAN single point with electric field gradients (16 atoms, 676 k-points): 18 s on 16 vCPUs (AMD EPYC).", "r²SCAN single point with electric field gradients (16 atoms, 324 k-points): 30 s on 4 vCPUs (AMD EPYC).", "Together these used 6.8 vCPU-minutes."]}}